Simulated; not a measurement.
{"property": "formation energy and charge levels of a defect in a 2D semiconductor or insulator", "host": "monolayer BiOCl (matlockite type)", "formula": "BiOCl", "defect": "a vacancy on a site of Cl", "symbol": "v_Cl", "series": ["Atoms on a site of Cl, in monolayer BiOCl, with what is put in changing", "Monolayers with a vacancy on the site of an anion, with the host changing"], "method": "Plane-wave PAW DFT in our DFT code, on a free-standing monolayer that repeats only in its plane, with no symmetry and no vibrations. r²SCAN+rVV10 made 64 rough relaxations in a cell of 54 sites at one k-point, from different sites, remade bonds, random moves and net spins, and from the lowest neutral shapes among 120 relaxations in the learned potential PET-MAD and in another. r²SCAN+rVV10 relaxed the lowest few at each charge in the main cell of 150 sites at Γ, and HSE06, which has no dispersion here, relaxed the lowest few of those, and each charge's shape at the next. r²SCAN+rVV10 also tried HSE06's lowest. rev-vdW-DF2 relaxed only r²SCAN+rVV10's lowest, or failing that HSE06's. Each of these three functionals has its own lattice, which is held. Forces were brought under 0.025 eV/Å. The charges from −2 to +2 were tried. The screened hybrid is a single point on HSE06's structure. It is r²SCAN with a share of exact exchange that follows the sheet's calculated screening, from 16% at short range to 100% at long range. Spin–orbit coupling is only in the values that name it, which are single points with any moment along the normal. Each listed charge's lowest state in the main cell was tested by our DFT code's search for lower electronic states. A charged cell is corrected to a lone defect by our own form of the dielectric-slab correction (after Komsa and others, Phys. Rev. X 4, 031044), with r²SCAN+rVV10's static polarisabilities and the far atoms' potentials.", "lab_check_and_known_error": "This kind missed its lab check for levels, sites and ionisation energies, and passed it for the type of doping. The levels were measured by tunnelling in Mo and W dichalcogenides on substrates, while these sheets are free, and are themselves uncertain by 0.1 to 0.35 eV. With spin–orbit shifts added, HSE06's one-electron levels missed 21 measured depths by 0.30 eV on average (14% of the gap, against a mark of 10%), mostly by being shallower, and ordered 87% of clearly different pairs rightly. Its charge transition levels missed 12 by 0.29 eV (15%), the screened hybrid's by 0.27 (14%), and both ordered only 55% rightly. HSE06 had the measured type of doping in 24 of 26 cases, and the site, shape or spin in 10 of 14, some of them measured on thicker crystals, and two hosts' ionisation energies missed by 3% on average. Before doubtful measurements were set aside those were 25 of 29, 10 of 15 and, for three hosts, 6%. No formation energy was checked against a measurement. In r²SCAN+rVV10, and mostly in Mo and W dichalcogenides, a cell about twice as large moved formation energies and levels by 0.02 eV on average (under 1% of the mean energy or gap), though a shallow carrier's can move by 0.2. In that functional VASP repeated 49 formation energies to 0.02 eV on average (0.7% of their mean size), and 99 levels to under 0.01 eV (0.3% of the gap). In 59 cases from across this kind, a search with three times the starts found an HSE06 state that was over 0.1 eV lower (4% of a typical gap) at 10 of 195 charges, by up to 0.85 eV, though at none in a Mo or W dichalcogenide.", "definitions": "A defect counts as named while its guests stay near their sites and no other atom leaves its own by most of a bond. Other defects of the same atoms, such as swaps, weren't searched in full. Charge transition levels are thermodynamic, between the lowest shapes and spins found at each charge, and include the weakly screened energy of charging a sheet in vacuum. Of the band gaps, only the screened hybrid's and G₀W₀'s have that energy too, so a level just beyond another method's edge (a negative depth) can be inside a free sheet's gap. The screened hybrid's depths can be a few tenths of an eV too large, as its gap is mostly wider than G₀W₀'s and lacks spin–orbit coupling. A substrate or a dielectric would narrow the gap, and make donors and acceptors shallower. A carrier spreads over the cell if its mean weight on the outer half of the atoms is over 60% of that on all. A charge that is only such a carrier isn't counted, and a method that doesn't hold a charge has no value for its levels. A defect that is positive at mid-gap acts as a donor, and one that is negative as an acceptor, while a neutral one may still be a deep trap. There two charges are given where a level lies within 0.1 eV, and a neutral defect's spread carrier counts as given up. The screening length is 2π times the in-plane polarisability. One-electron levels are Kohn–Sham eigenvalues above that method's valence band, aligned by the far atoms with no charge correction. They're among the ten bands on either side of the last filled one, less those that spread over the cell. Without spin or spin–orbit coupling each holds two electrons. HSE06's solid reservoirs have r²SCAN+rVV10's cells, which are scaled to its own minimum unless they hold layers, chains or molecules. In a limit that is rich in one of the host's elements, the monolayer sets the other's, and no further compound is considered. A method in which the monolayer is unstable against its elements has no such limits. Heights count from the bent sheet, and nearest atoms are in Å from the defect's middle, with z along the normal. Moments are Hirshfeld's. A small v is a vacancy.", "notes": ["At the charge +2, r²SCAN+rVV10 didn't hold a further hole at the defect."], "host_values": {"lattice_constants_Å": {"HSE06": [3.855], "r²SCAN+rVV10": [3.851], "rev-vdW-DF2": [3.877]}, "bonds_in_HSE06_Å": {"Bi–O": [2.3], "Bi–Cl": [3.06]}, "band_gap_eV": {"HSE06": 3.77, "screened hybrid": 4.93, "r²SCAN+rVV10": 3.2, "rev-vdW-DF2": 2.75, "r²SCAN+rVV10 with spin–orbit coupling": 2.85, "G₀W₀ from r²SCAN, on HSE06's structure": 4.82}, "valence_band_from_the_vacuum_eV": {"HSE06": -8.18, "screened hybrid": -8.81, "r²SCAN+rVV10": -7.71, "rev-vdW-DF2": -7.66, "r²SCAN+rVV10 with spin–orbit coupling": -7.74}, "static_screening_length_in_r²SCAN+rVV10_Å": 226.0, "carriers_trapped_by_the_perfect_sheet": {"about": "In the same cells and methods, the sheet with no defect was searched for a pair of holes or of electrons that traps itself, from joined atoms and broken bonds, and in HSE06 for a single carrier, from a few distortions. A positive depth means that they are lower trapped than in the band, and a negative one that the state is metastable. No barrier to trapping was calculated, and none of this was checked against a measurement.", "states": [{"carriers": "two electrons", "structure_in_HSE06": "Of the host's atoms, these have drawn together: Bi–Bi from 3.86 to 3.00 Å. Of the host's atoms, these have drawn apart: Bi–O from 2.30 to 2.90 Å and Bi–O from 2.30 to 2.91 Å.", "transition": "(0/-2)", "below_the_conduction_band_eV": {"HSE06": -0.48, "screened hybrid": 0.02, "r²SCAN+rVV10": -0.71}}, {"carriers": "a hole", "structure_in_HSE06": "No bond is made or broken. The largest moment is 0.16 μB, on Bi.", "transition": "(+1/0)", "above_the_valence_band_eV": {"HSE06": -0.05, "screened hybrid": 0.51}}, {"carriers": "two holes", "structure_in_HSE06": "One O lies 1.30 Å sideways from a site of O, with 1 O at 1.45 Å and 2 Bi at 2.29 Å. From it, that site's other neighbours are 3 O at 3.00 (×2) and 3.87 Å and 2 Bi at 3.45 Å.", "transition": "(+2/0)", "above_the_valence_band_eV": {"HSE06": 0.07, "screened hybrid": 0.5, "r²SCAN+rVV10": -0.53}}]}, "formation_energy_eV_per_formula_unit": {"HSE06": -3.67, "r²SCAN+rVV10": -4.31, "rev-vdW-DF2": -4.11}}, "formation_energy_when_neutral_eV": {"caution": "Some of these results are doubtful; see the notes after them.", "from Cl₂ gas": {"HSE06": 3.28, "r²SCAN+rVV10": 3.73, "rev-vdW-DF2": 3.2}, "notes_on_the_results": {"caution": ["In rev-vdW-DF2 a carrier spreads over the cell, unlike in HSE06."]}}, "charge_with_the_Fermi_level_at_mid_gap": {"HSE06": "+1", "screened hybrid": "+1", "r²SCAN+rVV10": "+1", "rev-vdW-DF2": "+1"}, "charges_stable_within_the_gap": {"HSE06": [1, -1], "screened hybrid": [1, -1, -2]}, "charge_transition_levels": [{"transition": "(+1/0)", "caution": "Some of these results are doubtful; see the notes after them.", "from_the_vacuum_eV": {"HSE06": -4.61, "screened hybrid": -4.69, "r²SCAN+rVV10": -4.62, "rev-vdW-DF2": -5.04, "r²SCAN+rVV10 with spin–orbit coupling": -4.91}, "above_the_valence_band_eV": {"HSE06": 3.56, "screened hybrid": 4.12, "r²SCAN+rVV10": 3.09, "rev-vdW-DF2": 2.62, "r²SCAN+rVV10 with spin–orbit coupling": 2.83}, "below_the_conduction_band_eV": {"HSE06": 0.21, "screened hybrid": 0.81, "r²SCAN+rVV10": 0.11, "rev-vdW-DF2": 0.13, "r²SCAN+rVV10 with spin–orbit coupling": 0.02}, "notes_on_the_results": {"caution": ["In rev-vdW-DF2 a carrier spreads over the cell, unlike in HSE06. In HSE06 the charge 0 is never the lowest (negative U)."]}}, {"transition": "(0/-1)", "caution": "Some of these results are doubtful; see the notes after them.", "from_the_vacuum_eV": {"HSE06": -4.99, "screened hybrid": -4.96, "r²SCAN+rVV10": -4.89, "rev-vdW-DF2": -4.76, "r²SCAN+rVV10 with spin–orbit coupling": -5.21}, "above_the_valence_band_eV": {"HSE06": 3.19, "screened hybrid": 3.84, "r²SCAN+rVV10": 2.82, "rev-vdW-DF2": 2.9, "r²SCAN+rVV10 with spin–orbit coupling": 2.52}, "below_the_conduction_band_eV": {"HSE06": 0.58, "screened hybrid": 1.09, "r²SCAN+rVV10": 0.37, "rev-vdW-DF2": -0.15, "r²SCAN+rVV10 with spin–orbit coupling": 0.32}, "notes_on_the_results": {"caution": ["In rev-vdW-DF2 a carrier spreads over the cell, unlike in HSE06. In HSE06 the charge 0 is never the lowest (negative U)."]}}, {"transition": "(-1/-2)", "from_the_vacuum_eV": {"HSE06": -4.17, "screened hybrid": -4.18, "r²SCAN+rVV10": -4.08, "rev-vdW-DF2": -4.19, "r²SCAN+rVV10 with spin–orbit coupling": -4.43}, "above_the_valence_band_eV": {"HSE06": 4.01, "screened hybrid": 4.62, "r²SCAN+rVV10": 3.63, "rev-vdW-DF2": 3.47, "r²SCAN+rVV10 with spin–orbit coupling": 3.3}, "below_the_conduction_band_eV": {"HSE06": -0.24, "screened hybrid": 0.31, "r²SCAN+rVV10": -0.44, "rev-vdW-DF2": -0.71, "r²SCAN+rVV10 with spin–orbit coupling": -0.46}}, {"transition": "(+1/-1)", "from_the_vacuum_eV": {"HSE06": -4.8, "screened hybrid": -4.83, "r²SCAN+rVV10": -4.76, "rev-vdW-DF2": -4.9, "r²SCAN+rVV10 with spin–orbit coupling": -5.06}, "above_the_valence_band_eV": {"HSE06": 3.38, "screened hybrid": 3.98, "r²SCAN+rVV10": 2.95, "rev-vdW-DF2": 2.76, "r²SCAN+rVV10 with spin–orbit coupling": 2.67}, "below_the_conduction_band_eV": {"HSE06": 0.39, "screened hybrid": 0.95, "r²SCAN+rVV10": 0.24, "rev-vdW-DF2": -0.01, "r²SCAN+rVV10 with spin–orbit coupling": 0.17}}], "agreement_of_the_methods": "HSE06, r²SCAN+rVV10 and rev-vdW-DF2 agree on the sign of the formation energy from the elements, and span 0.53 eV, or 14% of the largest. HSE06, screened hybrid, r²SCAN+rVV10 and rev-vdW-DF2 agree on its charge at mid-gap. From the vacuum, the 4 functionals' (+1/0) levels span 0.43 eV, or 11% of HSE06's gap. From the vacuum, the 4 functionals' (0/-1) levels span 0.23 eV, or 6% of HSE06's gap. From the vacuum, the 4 functionals' (-1/-2) levels span 0.11 eV, or 3% of HSE06's gap. From the vacuum, the 4 functionals' (+1/-1) levels span 0.14 eV, or 4% of HSE06's gap.", "states": [{"charge": 1, "method": "HSE06", "net_spin_μB": 0, "structure": "A site of Cl is empty, and around it Bi–O is 2.33 Å, against 2.30 Å in the perfect sheet.", "one_electron_levels_in_the_gap_eV": {"HSE06": [], "r²SCAN+rVV10 with spin–orbit coupling": []}, "charge_correction_eV": 0.56, "nearest_atoms": ["Bi -2.00 -2.00 1.23", "Bi -2.00 2.00 1.23", "Bi 2.00 -2.00 1.23", "Bi 2.00 2.00 1.23", "O 0.00 1.92 0.04", "O -1.92 0.00 0.04", "O 0.00 -1.92 0.04", "O 1.92 0.00 0.04", "Cl 0.00 3.86 2.67", "Cl -3.86 0.00 2.67", "Cl 3.86 0.00 2.67", "Cl 0.00 -3.86 2.67", "Bi 0.00 0.00 -1.23"]}, {"charge": 0, "method": "HSE06", "net_spin_μB": 1, "structure": "A site of Cl is empty, and around it Bi–O is 2.26 (×2) and 2.32 (×6) Å, against 2.30 Å in the perfect sheet. Of the host's atoms, these have drawn apart: Bi–O from 2.30 to 2.77 Å (×2).", "largest_moments_μB": ["Bi 0.61", "Bi 0.05", "Bi 0.05"], "one_electron_levels_in_the_gap_eV": {"HSE06": ["2.27: up, filled, 66% on Bi, 25% on O, 10% on Cl", "3.71: down, empty, 61% on Bi, 26% on O, 13% on Cl"], "r²SCAN+rVV10 with spin–orbit coupling": ["2.14: filled", "2.77: empty"]}, "nearest_atoms": ["Bi 1.68 1.68 1.49", "Bi 1.97 -2.00 1.23", "Bi -2.00 1.97 1.23", "Bi -1.99 -1.99 1.22", "O -0.02 1.92 0.03", "O 1.92 -0.02 0.03", "O -1.92 -0.01 0.02", "O -0.01 -1.92 0.02", "Cl 0.02 3.84 2.69", "Cl 3.84 0.02 2.69", "Cl -0.01 -3.86 2.68", "Cl -3.86 -0.01 2.68", "Bi -0.03 -0.03 -1.25"], "next_states_found": [{"higher_by_eV": {"HSE06": 0.05}, "net_spin_μB": 1, "structure": "A site of Cl is empty, and around it Bi–O is 2.32 Å, against 2.30 Å in the perfect sheet."}, {"higher_by_eV": {"HSE06": 0.12}, "net_spin_μB": 1, "structure": "A site of Cl is empty, and around it Bi–O is 2.29 (×6) and 2.30 (×2) Å, against 2.30 Å in the perfect sheet."}]}, {"charge": -1, "method": "HSE06", "net_spin_μB": 0, "structure": "A site of Cl is empty, and around it Bi–O is 2.27 (×2) and 2.30 (×6) Å, against 2.30 Å in the perfect sheet. Of the host's atoms, these have drawn apart: Bi–Cl from 3.06 to 3.73 Å, Bi–O from 2.30 to 3.18 Å and Bi–O from 2.30 to 3.19 Å.", "one_electron_levels_in_the_gap_eV": {"HSE06": ["2.43: filled, 71% on Bi, 20% on O, 9% on Cl"], "r²SCAN+rVV10 with spin–orbit coupling": ["1.97 (×2): filled"]}, "charge_correction_eV": 0.51, "nearest_atoms": ["Bi 1.45 -1.45 1.69", "Bi 1.90 1.94 1.25", "Bi -1.94 -1.90 1.25", "Bi -1.97 1.97 1.22", "O -0.04 -1.93 0.00", "O 1.93 0.04 0.00", "O -0.02 1.93 -0.01", "O -1.93 0.02 -0.01", "Cl 3.80 0.04 2.70", "Cl -0.04 -3.80 2.70", "Cl -0.01 3.85 2.68", "Cl -3.86 0.01 2.68", "Bi -0.03 0.03 -1.27"]}, {"charge": -2, "method": "HSE06", "net_spin_μB": 1, "structure": "A site of Cl is empty, and around it Bi–O is 2.25, 2.29 (×2), 2.30 (×3), 2.34 and 2.41 Å, against 2.30 Å in the perfect sheet. Of the host's atoms, these have drawn together: Bi–Bi from 3.86 to 3.09 Å and Bi–Bi from 3.86 to 3.32 Å. Of the host's atoms, these have drawn apart: Bi–Cl from 3.06 to 3.89 Å, Bi–O from 2.30 to 2.76 Å, Bi–O from 2.30 to 3.34 Å and Bi–O from 2.30 to 3.39 Å.", "largest_moments_μB": ["Bi 0.38", "Bi 0.16", "Bi 0.13"], "one_electron_levels_in_the_gap_eV": {"HSE06": ["1.62: up, filled, 72% on Bi, 19% on O, 9% on Cl", "2.72: up, filled, 63% on Bi, 21% on O, 16% on Cl", "1.88: down, filled, 73% on Bi, 19% on O, 9% on Cl"], "r²SCAN+rVV10 with spin–orbit coupling": ["1.32: filled", "1.50: filled", "2.34: filled", "2.79: empty"]}, "charge_correction_eV": 2.1, "nearest_atoms": ["Bi 1.32 -1.27 1.85", "Bi -1.71 -1.75 1.45", "Bi 1.91 1.94 1.29", "Bi -1.96 1.99 1.23", "O -1.92 0.03 0.03", "O 1.89 0.06 0.00", "O -0.01 1.95 0.01", "O -0.03 -1.91 -0.04", "Cl -3.78 -0.01 2.73", "Cl 0.02 3.85 2.72", "Bi 0.00 0.02 -1.26", "Cl -0.17 -3.97 2.79", "Cl 4.03 0.17 2.81"]}], "lowest_neutral_shapes_of_the_search": [{"method": "r²SCAN+rVV10, roughly, in the small cell", "above_the_lowest_eV": 0.0, "net_spin_μB": 1, "structure": "A site of Cl is empty, and around it Bi–O is 2.25 (×2), 2.30 (×2) and 2.32 (×4) Å, against 2.30 Å in the perfect sheet."}, {"method": "r²SCAN+rVV10, roughly, in the small cell", "above_the_lowest_eV": 0.05, "net_spin_μB": 1, "structure": "A site of Cl is empty, and around it Bi–O is 2.29 (×4) and 2.30 (×4) Å, against 2.30 Å in the perfect sheet."}], "run_times": ["r²SCAN+rVV10 single point in our DFT code (54 atoms): 20 s on 4 vCPUs (AMD EPYC).", "r²SCAN+rVV10 rough relaxations of the search, up to eight in turn, in our DFT code, 16 runs (53 atoms): 31 to 3,508 s each on 4 vCPUs (AMD EPYC, Intel Xeon).", "relaxations with a learned potential, and not DFT (53 atoms): 10 s on one shared H100.", "relaxations with the learned potential PET-MAD, and not DFT (53 atoms): 92 s on 16 vCPUs (Intel Xeon).", "r²SCAN+rVV10 single point in our DFT code, 6 runs (149 to 150 atoms): 66 to 333 s each on 16 vCPUs (AMD EPYC, Intel Xeon, Intel Xeon 6975P-C).", "r²SCAN+rVV10 relaxation in our DFT code, 7 runs (149 atoms): 124 to 418 s each on 16 vCPUs (AMD EPYC, Intel Xeon).", "HSE06 single point in our DFT code (150 atoms): 15 s on one H200.", "HSE06 relaxation in our DFT code, 7 runs (149 atoms): 14 to 24 s each on one H200.", "HSE06 relaxation in our DFT code, 5 runs (149 atoms): 15 to 37 s each on one H100.", "HSE06 search for a lower electronic state in our DFT code, 2 runs (149 atoms): 39 to 45 s each on one H200.", "r²SCAN+rVV10 search for a lower electronic state in our DFT code, 5 runs (149 atoms): 176 to 945 s each on 16 vCPUs (AMD EPYC, AMD EPYC 9R45, Intel Xeon).", "screened hybrid single point in our DFT code (150 atoms): 45 s on one H200.", "screened hybrid single point with a search for a lower electronic state in our DFT code, 2 runs (149 atoms): 46 to 120 s each on one H200.", "rev-vdW-DF2 single point in our DFT code (150 atoms): 45 s on 16 vCPUs (AMD EPYC).", "rev-vdW-DF2 relaxation with a search for a lower electronic state in our DFT code, 4 runs (149 atoms): 151 to 476 s each on 16 vCPUs (AMD EPYC, Intel Xeon, Intel Xeon 6975P-C).", "r²SCAN+rVV10 spin–orbit single point in our DFT code (150 atoms): 15 s on one H200.", "r²SCAN+rVV10 spin–orbit single point with a search for a lower electronic state in our DFT code, 2 runs (149 atoms): 13 to 35 s each on one H200.", "HSE06 search for a lower electronic state in our DFT code, 3 runs (149 atoms): 43 to 52 s each on one H100.", "screened hybrid single point with a search for a lower electronic state in our DFT code, 2 runs (149 atoms): 79 to 144 s each on one H100.", "r²SCAN+rVV10 spin–orbit single point with a search for a lower electronic state in our DFT code, 2 runs (149 atoms): 19 to 43 s each on one H100."]}